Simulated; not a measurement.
{"material": "amorphous SiO₂/largely crystalline HfO₂ with an oxide layer of Mg, at 10.9×10¹⁴ cations/cm²", "family": "thinner and thicker dipole layers between amorphous silica and largely crystalline hafnia", "design": {"dopant": "Mg", "codopant": null, "share": 50, "cations": 12}, "added_cations_1e14_per_cm2": {"Mg": 10.88}, "method": "Learned potentials made this structure. NEP89 quenched the two films, and PET-MAD relaxed them, and then, with every mass set to 25 u, melted the middle of the stack at 5000 K, held it at 3200 K for 4.5 ps, cooled it to 1400 K in 9 ps and then to 100 K, and relaxed it. r²SCAN at 500 eV (PAW, Γ point, dipole correction) then relaxed it for up to 12 steps, towards 0.12 eV/Å. Atoms tagged 0 stayed where the potentials put them, and those tagged 2 moved as one body. The undoped stacks' and crystalline oxides' values were calculated beforehand in the DFT code, with the same PAW files. A threshold shift is the vacuum step of a blank, which is the same stack with a layer of HfO₂, less this stack's. The blank's layer has as many cations as this one. What HSE06 adds to the blank is taken from a blank with eight. No cell was tested for whether bonds still join the silica to the hafnia.", "check_against_measurements": "At this dose the method failed its check. With La, Al and Y, mean shifts from the blank were 0.37 V off, where predicting no shift gives 0.29, though the three came out in the measured order. From the stack with no layer, which wasn't the check's zero, they were 0.20 V off. The measured values were interpolated or scaled from other doses, and the other elements and quantities are unchecked at this one. Measured with Mg alone, in other stacks: −0.2 V (Ritzenthaler et al., ICICDT 2015) and −0.5 V (Sato et al., VLSI Symposium 2008), both at unknown doses.", "limits": "There is no silicon channel, gate metal or fixed charge, and the layer was put at the interface by hand. The potentials have no explicit long-range electrostatics. PET-MAD's energies favour large dipoles more than r²SCAN's do, so it probably exaggerates differences between layers. The slab's free faces can set its gap. The melt's height is fixed by an assumed volume for each oxide, which the added thickness mostly repeats.", "note": "This is one small glass. Its step scatters from glass to glass by 0.6 to 1.2 V, depending on the layer, so only the mean of many is a prediction. A state's shares are as the DFT code divides it among the atoms, and another division would give other shares.", "zero_of_the_shifts": "The blank only adds HfO₂ to HfO₂, which should shift nothing, yet its vacuum step lies 0.41 ± 0.05 V from that of the stack with no layer, for an unknown cause. So the zero of these shifts is unsure by about that much, and those from the blank were mostly more negative than the measured ones.", "threshold_shift_of_all_cells_V": {"mean": -0.498, "standard_error": 0.091, "cells": 128, "mean_from_the_stack_with_no_layer": -0.088}, "r2SCAN": {"vacuum_step_hafnia_less_silica_eV": 0.055, "slab_gap_eV": 4.231, "highest_filled_state_shares": {"O": 0.95, "Si": 0.0, "Hf": 0.04, "Mg": 0.01}, "lowest_empty_state_shares": {"O": 0.68, "Si": 0.26, "Hf": 0.01, "Mg": 0.05}, "threshold_shift_V": -1.394, "largest_force_left_eV_per_angstrom": 0.087, "dopants": {"Mg": {"effective_coordination_number": 4.23, "oxygen_bond_angstrom": 2.044, "share_of_its_oxygens_on_Si": 0.42, "share_of_its_oxygens_on_Hf": 0.69}}, "Si_O_Si_bridges": 40, "oxygens_on_one_Si": 16, "O_O_bonds": 0}, "structure_from_the_learned_potentials": {"cell_angstrom": [10.5, 10.5, 29.0], "elements": "O O O O O O O O O O Si O O Si O Si O Si Si Si O O Si O Si Si O O O O O O O O O Si Si Si Si O O O O Si Si Si Si O O O O O O Si O Si Si Si O Si Si O O O Si O O O O O O O Hf O O Hf O O O Hf Hf O Hf O Hf Hf Hf Hf O Hf O O Hf O O O Hf Hf Hf O O O O O O O O O O O O Hf Hf O Hf Hf O O O Hf O O Hf O O O O O Hf O O O O O O Hf O O Hf O O O O Hf O O Mg Mg Mg O Mg O Mg Mg O O Mg O Mg O Mg Mg O Mg Mg O O O", "tags": "000000101001100110010111001110000001011111110011010100101011101010111111111211222211112211212122112222211112221211221211111121212122122122112222111111111111111111111111", "positions_angstrom": [[5.554, 1.892, 6.319], [6.562, 4.452, 5.811], [10.26, 9.547, 7.757], [0.335, 1.472, 8.875], [4.855, 10.169, 7.684], [3.696, 0.195, 5.343], [9.122, 4.821, 12.14], [0.95, 10.071, 5.43], [0.125, 6.821, 12.862], [6.982, 8.707, 7.785], [5.445, 3.518, 6.614], [1.604, 6.576, 15.505], [5.424, 1.835, 14.324], [2.313, 3.588, 6.247], [0.058, 5.784, 8.022], [3.371, 7.644, 9.654], [5.714, 6.362, 12.559], [0.138, 5.9, 6.408], [1.889, 1.726, 8.479], [1.351, 3.162, 14.174], [4.656, 7.613, 8.589], [1.937, 7.176, 9.084], [3.116, 7.17, 15.334], [7.881, 3.848, 9.943], [2.177, 0.62, 5.803], [10.296, 10.442, 9.085], [7.152, 3.461, 12.656], [9.699, 10.251, 12.471], [9.143, 2.181, 11.466], [8.821, 9.131, 5.726], [3.919, 3.954, 6.156], [5.776, 3.847, 8.203], [0.394, 7.495, 6.058], [2.238, 0.575, 7.412], [6.264, 9.827, 5.543], [6.581, 9.4, 11.499], [7.304, 8.705, 6.171], [2.357, 10.396, 10.641], [0.506, 6.465, 9.443], [3.693, 7.622, 13.89], [8.896, 0.035, 9.887], [6.328, 5.894, 10.017], [3.328, 9.178, 10.117], [5.095, 5.673, 11.206], [7.601, 5.665, 6.254], [6.919, 4.729, 9.007], [8.796, 0.604, 11.443], [2.941, 2.899, 14.076], [7.612, 5.646, 7.876], [3.844, 6.623, 10.8], [9.173, 5.46, 5.807], [7.69, 8.248, 11.34], [2.057, 3.175, 7.795], [10.387, 9.056, 6.214], [0.888, 9.839, 10.122], [5.102, 0.3, 6.2], [7.756, 7.633, 15.254], [5.566, 8.991, 8.549], [0.756, 5.379, 10.643], [5.26, 7.643, 13.447], [8.266, 3.536, 11.522], [7.103, 7.134, 5.716], [5.491, 9.011, 12.619], [1.957, 2.213, 5.381], [0.201, 5.367, 12.178], [1.336, 4.87, 5.897], [5.959, 9.49, 10.001], [8.649, 8.331, 14.086], [4.739, 4.174, 11.422], [9.789, 7.393, 9.956], [2.726, 1.292, 9.798], [7.228, 0.349, 11.846], [5.337, 4.695, 16.621], [8.681, 3.579, 15.485], [9.64, 3.094, 18.024], [1.32, 7.253, 22.124], [7.212, 0.735, 18.595], [8.412, 2.086, 20.126], [8.32, 5.887, 23.6], [10.07, 4.588, 23.229], [4.823, 2.004, 22.128], [4.823, 5.884, 23.597], [2.146, 4.917, 16.828], [1.744, 4.448, 18.797], [6.81, 10.267, 16.963], [8.479, 4.62, 17.232], [6.568, 9.836, 23.226], [6.573, 4.591, 23.227], [0.501, 9.391, 14.93], [10.142, 7.716, 19.089], [6.569, 8.364, 21.835], [2.792, 9.906, 18.541], [1.32, 2.002, 22.129], [1.311, 7.165, 20.03], [1.319, 8.693, 23.65], [8.318, 0.635, 23.604], [3.996, 8.366, 18.355], [9.965, 1.09, 19.235], [10.068, 9.838, 23.228], [3.071, 3.114, 21.843], [10.071, 3.114, 21.841], [8.317, 8.694, 23.647], [4.824, 3.444, 23.654], [3.347, 8.4, 16.387], [0.253, 0.754, 17.347], [4.717, 7.068, 19.991], [1.214, 1.752, 19.978], [4.817, 0.635, 23.599], [10.07, 8.364, 21.837], [3.07, 8.365, 21.837], [6.635, 3.172, 17.277], [8.32, 7.252, 22.122], [3.298, 5.362, 19.68], [7.805, 8.541, 16.564], [4.819, 7.252, 22.123], [3.072, 4.588, 23.23], [4.834, 1.911, 19.982], [1.321, 5.883, 23.598], [9.778, 5.846, 18.215], [6.618, 6.085, 19.479], [0.392, 1.848, 14.227], [2.539, 0.434, 15.399], [1.46, 9.805, 16.717], [8.065, 0.753, 15.654], [8.321, 3.445, 23.654], [8.117, 7.381, 19.969], [10.068, 5.835, 21.642], [0.454, 8.254, 17.426], [8.32, 2.001, 22.129], [5.069, 4.539, 19.224], [1.32, 3.442, 23.657], [3.063, 0.586, 21.643], [9.345, 9.665, 19.362], [3.07, 5.837, 21.643], [10.066, 0.586, 21.644], [6.589, 2.611, 19.264], [4.82, 8.692, 23.65], [6.568, 0.586, 21.643], [3.952, 1.756, 15.569], [7.747, 4.455, 19.364], [1.317, 0.634, 23.602], [6.572, 5.836, 21.64], [6.573, 3.115, 21.84], [3.069, 9.839, 23.228], [6.182, 7.541, 14.783], [3.651, 3.465, 16.819], [10.043, 2.25, 16.147], [7.286, 9.596, 19.876], [10.245, 4.367, 19.552], [5.052, 0.513, 16.682], [7.076, 2.417, 15.224], [6.698, 5.95, 17.448], [10.47, 7.435, 14.804], [3.057, 1.0, 19.684], [8.543, 6.192, 15.408], [3.857, 5.767, 15.702], [7.896, 7.418, 9.611], [6.112, 4.356, 14.904], [9.503, 8.244, 12.063], [5.866, 8.939, 18.492], [5.163, 3.31, 13.087], [9.216, 10.193, 14.449], [2.44, 0.1, 12.181], [1.44, 0.217, 13.738], [7.911, 4.77, 14.058], [3.268, 6.408, 18.019], [0.979, 4.289, 13.07], [1.013, 3.761, 15.706]]}, "structure_after_r2SCAN": {"cell_angstrom": [10.5, 10.5, 29.0], "elements": "O O O O O O O O O O Si O O Si O Si O Si Si Si O O Si O Si Si O O O O O O O O O Si Si Si Si O O O O Si Si Si Si O O O O O O Si O Si Si Si O Si Si O O O Si O O O O O O O Hf O O Hf O O O Hf Hf O Hf O Hf Hf Hf Hf O Hf O O Hf O O O Hf Hf Hf O O O O O O O O O O O O Hf Hf O Hf Hf O O O Hf O O Hf O O O O O Hf O O O O O O Hf O O Hf O O O O Hf O O Mg Mg Mg O Mg O Mg Mg O O Mg O Mg O Mg Mg O Mg Mg O O O", "tags": "000000101001100110010111001110000001011111110011010100101011101010111111111211222211112211212122112222211112221211221211111121212122122122112222111111111111111111111111", "positions_angstrom": [[5.554, 1.892, 6.319], [6.562, 4.452, 5.811], [10.26, 9.547, 7.757], [0.335, 1.472, 8.875], [4.855, 10.169, 7.684], [3.696, 0.195, 5.343], [9.205, 4.764, 12.07], [0.95, 10.071, 5.43], [0.209, 6.753, 12.786], [6.982, 8.707, 7.785], [5.445, 3.518, 6.614], [1.697, 6.471, 15.406], [5.53, 1.757, 14.211], [2.313, 3.588, 6.247], [0.058, 5.784, 8.022], [3.388, 7.635, 9.654], [5.795, 6.336, 12.521], [0.138, 5.9, 6.408], [1.889, 1.726, 8.479], [1.452, 3.077, 14.069], [4.656, 7.613, 8.589], [1.967, 7.157, 9.063], [3.205, 7.06, 15.236], [7.919, 3.843, 9.893], [2.177, 0.62, 5.803], [10.296, 10.442, 9.085], [7.207, 3.427, 12.574], [9.741, 10.193, 12.407], [9.193, 2.137, 11.398], [8.821, 9.131, 5.726], [3.919, 3.954, 6.156], [5.776, 3.847, 8.203], [0.394, 7.495, 6.058], [2.238, 0.575, 7.412], [6.264, 9.827, 5.543], [6.616, 9.388, 11.472], [7.304, 8.705, 6.171], [2.385, 10.394, 10.608], [0.546, 6.443, 9.433], [3.758, 7.55, 13.799], [8.889, 0.007, 9.856], [6.341, 5.898, 10.0], [3.336, 9.176, 10.07], [5.121, 5.665, 11.193], [7.601, 5.665, 6.254], [6.919, 4.729, 9.007], [8.825, 0.566, 11.418], [3.042, 2.817, 13.968], [7.612, 5.646, 7.876], [3.872, 6.628, 10.808], [9.173, 5.46, 5.807], [7.718, 8.237, 11.28], [2.057, 3.175, 7.795], [10.387, 9.056, 6.214], [0.906, 9.846, 10.104], [5.102, 0.3, 6.2], [7.853, 7.558, 15.167], [5.566, 8.991, 8.549], [0.823, 5.317, 10.575], [5.334, 7.609, 13.414], [8.329, 3.497, 11.458], [7.103, 7.134, 5.716], [5.547, 8.989, 12.606], [1.957, 2.213, 5.381], [0.284, 5.298, 12.114], [1.336, 4.87, 5.897], [5.958, 9.511, 9.992], [8.715, 8.247, 13.97], [4.782, 4.159, 11.372], [9.833, 7.364, 9.962], [2.738, 1.296, 9.783], [7.264, 0.331, 11.835], [5.444, 4.617, 16.552], [8.784, 3.496, 15.364], [9.77, 2.987, 17.891], [1.475, 7.158, 21.991], [7.349, 0.638, 18.478], [8.568, 2.006, 19.993], [8.475, 5.792, 23.466], [10.225, 4.493, 23.095], [4.978, 1.909, 21.994], [4.978, 5.789, 23.463], [2.263, 4.804, 16.713], [1.89, 4.354, 18.68], [6.927, 10.186, 16.851], [8.615, 4.526, 17.122], [6.723, 9.742, 23.093], [6.728, 4.496, 23.094], [0.597, 9.287, 14.838], [10.294, 7.597, 18.976], [6.724, 8.269, 21.701], [2.91, 9.804, 18.419], [1.474, 1.907, 21.995], [1.494, 7.064, 19.885], [1.474, 8.598, 23.516], [8.473, 0.54, 23.47], [4.123, 8.265, 18.23], [10.105, 0.995, 19.112], [10.223, 9.743, 23.094], [3.226, 3.018, 21.709], [10.225, 3.019, 21.707], [8.472, 8.598, 23.513], [4.979, 3.349, 23.52], [3.443, 8.294, 16.279], [0.365, 0.653, 17.221], [4.855, 6.978, 19.861], [1.358, 1.672, 19.84], [4.972, 0.54, 23.466], [10.225, 8.269, 21.704], [3.225, 8.27, 21.704], [6.754, 3.085, 17.158], [8.475, 7.157, 21.988], [3.436, 5.275, 19.552], [7.969, 8.48, 16.461], [4.974, 7.157, 21.989], [3.226, 4.493, 23.096], [4.98, 1.816, 19.855], [1.476, 5.788, 23.464], [9.942, 5.731, 18.094], [6.749, 6.006, 19.344], [0.491, 1.767, 14.117], [2.646, 0.346, 15.319], [1.58, 9.708, 16.628], [8.172, 0.683, 15.548], [8.476, 3.35, 23.52], [8.266, 7.286, 19.83], [10.222, 5.74, 21.508], [0.576, 8.145, 17.313], [8.475, 1.906, 21.995], [5.208, 4.453, 19.075], [1.474, 3.347, 23.523], [3.218, 0.491, 21.509], [9.508, 9.564, 19.237], [3.225, 5.742, 21.509], [10.221, 0.491, 21.51], [6.735, 2.523, 19.14], [4.975, 8.597, 23.517], [6.722, 0.491, 21.509], [4.068, 1.66, 15.456], [7.87, 4.37, 19.222], [1.472, 0.538, 23.468], [6.727, 5.741, 21.506], [6.728, 3.02, 21.706], [3.224, 9.744, 23.094], [6.259, 7.512, 14.748], [3.766, 3.361, 16.704], [10.139, 2.15, 16.022], [7.453, 9.479, 19.73], [10.426, 4.224, 19.405], [5.168, 0.428, 16.577], [7.174, 2.337, 15.119], [6.835, 5.871, 17.321], [10.561, 7.339, 14.728], [3.201, 0.911, 19.548], [8.648, 6.124, 15.304], [3.956, 5.657, 15.568], [7.941, 7.395, 9.573], [6.2, 4.29, 14.825], [9.544, 8.175, 12.017], [5.997, 8.823, 18.35], [5.216, 3.273, 13.03], [9.31, 10.088, 14.39], [2.522, 0.076, 12.141], [1.531, 0.132, 13.691], [7.987, 4.706, 13.984], [3.444, 6.29, 17.872], [1.077, 4.206, 12.967], [1.113, 3.672, 15.595]]}, "run_times": ["melt and quench of 2 cells with the learned potential PET-MAD, 64 runs (168 atoms): 2,048 to 5,435 s each on 4 vCPUs (AMD EPYC, Intel Xeon).", "r²SCAN relaxation, 128 runs (168 atoms): 111 to 1,016 s each on 16 vCPUs (AMD EPYC, Intel Xeon).", "HSE06 single point, 4 runs (168 atoms): 385 to 671 s each on 16 vCPUs (AMD EPYC, Intel Xeon)."]}